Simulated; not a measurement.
{"formula": "C18H4N2O4", "space_group": "P2_1/c", "property": "Bader charges", "method": {"name": "r²SCAN+rVV10, with Bader's analysis of the density", "program": "our DFT code", "known_error": "In our tests on over 100 crystals, our DFT code's and VASP's mean charges of an element differed by 0.01 e in the median, and by about 0.3 e at most, in perchlorates, where our DFT code's match a calculation with all the electrons."}, "notes": ["Sites are numbered by element in the order of the structure's list, and are given only where an element's atoms differ by 0.05 e or more.", "A Bader charge is not an oxidation state: in a salt it's usually smaller, and in an alloy it also counts how the atoms share the space.", "Our own script averages the atoms' charges, and gives any maximum of the density on a bond between two like atoms of a non-metal or metalloid to those atoms."], "caution": "The crystal's structure or ground state is in some doubt; see the notes after the results.", "values": {"mean_charges_e": {"C": 0.36, "H": 0.15, "O": -1.15, "N": -1.27}, "charges_of_unlike_sites_e": {"C1": 1.01, "C2": 0.01, "C3": 0.03, "C4": 1.05, "C5": 0.02, "C6": 0.04, "C7": 0.03, "C8": 0.12, "C9": 0.95}, "mean_basin_volumes_Å3": {"C": 9.1, "H": 5.8, "O": 17.0, "N": 23.0}}, "structure": {"cell": {"a": 10.95, "b": 6.545, "c": 9.122, "beta": 100.56}, "sites": [["C", "4e", 0.0241, 0.1411, 0.1275], ["C", "4e", 0.0664, 0.0184, 0.5244], ["C", "4e", 0.1105, 0.2002, 0.5979], ["C", "4e", 0.1159, 0.6812, 0.419], ["C", "4e", 0.1543, 0.6268, 0.9979], ["C", "4e", 0.2373, 0.2347, 0.6442], ["C", "4e", 0.2805, 0.5943, 0.0457], ["C", "4e", 0.3224, 0.0863, 0.6194], ["C", "4e", 0.4522, 0.1122, 0.6702], ["H", "4e", 0.2684, 0.1235, 0.2003], ["H", "4e", 0.3449, 0.7111, 0.0248], ["O", "4e", 0.0583, 0.5247, 0.681], ["O", "4e", 0.1886, 0.5524, 0.393], ["N", "4e", 0.4416, 0.6252, 0.7893]], "relaxed_in": "r²SCAN+rVV10", "starting_structure": "a measured one from the Crystallography Open Database"}, "ground_state": {"method": "r²SCAN+rVV10", "program": "our DFT code", "energy_above_hull_meV_per_atom": 354, "magnetic_order": "none"}, "notes_on_the_results": {"notes": ["The basins leave out 6% of the cell, where the density is under 0.001 electrons per bohr³.", "The remaining notes are on the crystal's structure and ground state.", "In our tests on crystals of molecules, so narrow a gap in r²SCAN+rVV10 was typically 25 to 40% narrower than HSE06's, which may itself be too narrow."]}, "run_times": {"this_property": ["Our DFT code, r²SCAN+rVV10 single point with Bader charges (56 atoms, 60 k-points): 68 s on 16 vCPUs (Intel Xeon)."]}}